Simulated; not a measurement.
{"film": "amorphous GeO₂", "gas": "He", "method": "Plane-wave PAW DFT in VASP 6.6.1, at Γ, in fixed periodic cells with one neutral molecule or atom of the gas. The learned potential PET-MAD-S 1.6, with D3, proposed the sites and paths, and chose the optimiser's steps. Any structure here was then relaxed on r²SCAN+rVV10's own forces, with a cutoff of 400 eV and VASP's standard PAW datasets for most non-metals. Those settings also gave the vibrations, and leave multiple bonds such as N₂'s about 1% too long. Energies are single points at those structures, with more accurate datasets and a cutoff of 600 eV, in r²SCAN+rVV10, rev-vdW-DF2, PBE0-D3(BJ) and r²SCAN. The last lacks long-range dispersion, and any of them may prefer another site or path than the first's. Spin is assumed to be absent. Energies have no zero-point or thermal term, unless they say so.", "cells": "The film is modelled by 6 periodic cells, with no surface, which were chosen from 11 for a low energy and a wide gap. First the learned potential PET-MAD-S 1.6 quenched them from the melt at a median of about 60 K/ps, with springs to keep hot anions from pairing. r²SCAN, in an earlier build of our DFT code, then aged each by keeping whichever of over 100 local disturbances lowered it, and r²SCAN+rVV10 relaxed it to zero stress. This case tried 5 of them, with their atoms relaxed again in VASP.", "check_against_measurements": "This case has no verdict of its own. r²SCAN+rVV10's medians, with zero-point energy, were compared with measurements by marks that were set beforehand. For He, Ne, H₂, O₂, Ar and N₂ in plain, melt-quenched amorphous SiO₂ they're 0.07 eV from silica glass's heats of solution on average, and five bind too strongly. That passes the mark of 0.1 eV, but is 64% of their mean size, so it shows little more than that they're small. SiO₂ of ordinary density that was built by bond switching does the same.", "known_errors": "These are in r²SCAN+rVV10, with percentages of the values' mean size. A case's cells scatter by 0.12 eV (33%) on average, as a standard deviation, so a median of five is itself rough. In cells of 22 films, nearly all of light elements, eight k-points, relaxing at the final settings, or single points in a second code (our DFT code) each moved the value by at most 0.006 eV (under 2%) on average, as did eight copies of the cell with one molecule, in the learned potential. A harder search from another seed found a site more than 0.05 eV lower in 1 of 30 cells, by 0.38 eV (57% of that one).", "film_alone": {"atoms_in_a_cell": {"Ge": 36, "O": 72}, "density_g_per_cm3": 3.62, "median_gap_at_Γ_eV": {"r²SCAN+rVV10": 3.68, "rev-vdW-DF2": 3.05, "PBE0-D3(BJ)": 5.77, "r²SCAN": 3.72}}, "definitions": "A cell's energy of solution is that of moving one molecule or atom from the vacuum to the lowest site found in that cell, and is negative where it binds. The gas has to stay whole, with no new covalent bond, though it may bind to a metal's ion, and H₂O, NH₃, HF and H₂ to any cation. The potential relaxed it from dozens of starts in each cell, and r²SCAN+rVV10 from the lowest few of those. A real film also has rare sites that cells so small lack, which could hold the first of a gas more tightly. The gas's vibrations are harmonic, with the film held. One whose force constant is negative or under 0.05 eV/Å² is listed as soft, and is raised to that wherever it's used. The film's strain energy is that of its atoms as they stand, with the gas taken away, minus the relaxed film's. Two of the film's atoms count as bonded up to 0.33 Å beyond their covalent radii's sum, but not a metal to a metal, Si or Ge, nor two cations that only share an edge. A bond is listed as broken or made only if their distance also changes by more than 0.5 Å.", "cells_with_a_value": 5, "median_energy_of_solution_eV": {"r²SCAN+rVV10": -0.04, "rev-vdW-DF2": -0.05, "PBE0-D3(BJ)": -0.04, "r²SCAN": 0.0}, "methods_with_dispersion_agree": {"on_the_sign": true, "spread_eV": 0.01}, "r²SCAN+rVV10's_median_with_the_gas's_zero-point_energy_eV": -0.02, "by_cell": {"cell 1": {"energy_above_the_free_gas_eV": {"r²SCAN+rVV10": -0.04, "rev-vdW-DF2": -0.05, "PBE0-D3(BJ)": -0.04, "r²SCAN": 0.0}, "r²SCAN+rVV10": {"zero-point_energy_above_the_free_gas's_eV": 0.01, "gas's_wavenumbers_per_cm": ["soft", "soft", 80], "nearest_contacts_Å": "He···O 3.21, He···O 3.25, He···O 3.26, He···O 3.37, He···O 3.53, He···O 3.55", "gas's_Bader_charge": -0.01, "from_its_centre_to_the_untouched_film's_nearest_atom_Å": 3.21, "film's_largest_move_Å": "O 0.02", "film's_strain_energy_eV": 0.0, "film's_bonds_changed": "none", "film's_atoms_within_4_Å_of_that_centre": "O 1.54 -1.22 -2.54; O 0.02 2.19 2.39; O -1.29 -0.19 2.99; O -0.15 -3.27 0.80; O 2.19 0.41 2.74; O -2.74 -1.09 -1.98; O 2.61 2.39 0.91; Ge 1.79 2.08 2.41; O 3.45 -1.34 -0.50; Ge -2.80 -0.79 2.36; O -3.53 0.37 1.28; O -0.65 -3.11 -2.07; O 2.16 1.65 -2.73; Ge 2.68 -2.29 -1.74; O -2.63 -2.40 1.70; Ge -1.03 1.45 3.58"}}, "cell 2": {"energy_above_the_free_gas_eV": {"r²SCAN+rVV10": -0.03, "rev-vdW-DF2": -0.05, "PBE0-D3(BJ)": -0.03, "r²SCAN": 0.0}, "r²SCAN+rVV10": {"zero-point_energy_above_the_free_gas's_eV": 0.01, "gas's_wavenumbers_per_cm": ["soft", 60, 90], "nearest_contacts_Å": "He···O 3.09, He···O 3.20, He···O 3.20, He···O 3.21, He···O 3.27, He···Ge 3.51", "gas's_Bader_charge": -0.01, "from_its_centre_to_the_untouched_film's_nearest_atom_Å": 3.1, "film's_largest_move_Å": "O 0.02", "film's_strain_energy_eV": 0.0, "film's_bonds_changed": "none", "film's_atoms_within_4_Å_of_that_centre": "O 0.50 -2.46 -1.80; O -2.22 -2.08 -0.98; O -1.85 0.49 -2.57; O 2.41 -0.29 -2.11; O 1.73 2.37 1.44; Ge 1.33 -1.41 -2.93; O -3.44 0.12 1.36; O 3.57 0.37 1.07; O -0.48 -2.49 2.78; Ge -1.12 -3.13 -1.84; O 0.56 1.89 -3.29; Ge -0.68 0.78 -3.84"}}, "cell 3": {"energy_above_the_free_gas_eV": {"r²SCAN+rVV10": -0.04, "rev-vdW-DF2": -0.05, "PBE0-D3(BJ)": -0.02, "r²SCAN": 0.01}, "r²SCAN+rVV10": {"zero-point_energy_above_the_free_gas's_eV": 0.02, "gas's_wavenumbers_per_cm": ["soft", 80, 160], "nearest_contacts_Å": "He···O 2.93, He···O 2.94, He···O 3.01, He···O 3.05, He···O 3.05, He···O 3.19", "gas's_Bader_charge": -0.01, "from_its_centre_to_the_untouched_film's_nearest_atom_Å": 2.9, "film's_largest_move_Å": "O 0.07", "film's_strain_energy_eV": 0.0, "film's_bonds_changed": "none", "film's_atoms_within_4_Å_of_that_centre": "O 0.58 -2.31 -1.71; O -1.13 2.63 0.68; O -0.06 -2.80 1.11; O 0.68 0.27 -2.96; O 1.55 2.62 -0.20; O 2.52 -1.61 1.10; Ge 1.59 -1.20 -2.61; Ge 0.52 3.04 1.14; O -2.83 1.33 -1.04; O -1.86 -1.11 -2.55; Ge -1.89 2.79 -0.89; O 1.14 2.24 2.58; Ge -1.04 -2.63 -2.28; Ge 1.51 -2.77 1.89; O -0.66 2.94 -2.13; O 3.10 -1.06 -1.79; Ge 3.64 -1.11 -0.12; O 3.79 0.52 0.46"}}, "cell 4": {"energy_above_the_free_gas_eV": {"r²SCAN+rVV10": -0.04, "rev-vdW-DF2": -0.05, "PBE0-D3(BJ)": -0.04, "r²SCAN": 0.0}, "r²SCAN+rVV10": {"zero-point_energy_above_the_free_gas's_eV": 0.01, "gas's_wavenumbers_per_cm": ["soft", 70, 100], "nearest_contacts_Å": "He···O 3.08, He···O 3.12, He···O 3.14, He···O 3.21, He···O 3.22, He···O 3.36", "gas's_Bader_charge": -0.01, "from_its_centre_to_the_untouched_film's_nearest_atom_Å": 3.09, "film's_largest_move_Å": "O 0.03", "film's_strain_energy_eV": 0.0, "film's_bonds_changed": "none", "film's_atoms_within_4_Å_of_that_centre": "O 0.58 1.97 2.30; O 1.23 1.79 -2.25; O -0.98 -2.08 2.13; O 1.14 -0.94 -2.85; O -1.62 1.12 -2.54; O 2.92 1.57 0.54; Ge -0.41 2.37 -2.36; O -0.75 3.26 -0.89; O 1.01 -3.32 -1.35; O 1.03 -0.48 3.57; Ge 2.10 2.61 1.73; Ge 2.03 0.52 -3.17; O -2.27 -3.07 -0.17; O 2.35 -2.91 1.16"}}, "cell 5": {"energy_above_the_free_gas_eV": {"r²SCAN+rVV10": -0.05, "rev-vdW-DF2": -0.06, "PBE0-D3(BJ)": -0.06, "r²SCAN": -0.01}, "r²SCAN+rVV10": {"zero-point_energy_above_the_free_gas's_eV": 0.01, "gas's_wavenumbers_per_cm": ["soft", "soft", 60], "nearest_contacts_Å": "He···O 3.26, He···O 3.27, He···O 3.33, He···O 3.36, He···O 3.47, He···O 3.51", "gas's_Bader_charge": -0.01, "from_its_centre_to_the_untouched_film's_nearest_atom_Å": 3.26, "film's_largest_move_Å": "O 0.01", "film's_strain_energy_eV": 0.0, "film's_bonds_changed": "none", "film's_atoms_within_4_Å_of_that_centre": "O -0.75 0.65 3.11; O -1.40 -1.98 -2.19; O 1.98 2.39 -1.22; O 1.36 -2.08 -2.26; O 1.69 -2.37 1.88; O -1.07 -2.22 2.50; O 3.56 0.46 0.10; O -3.01 1.51 1.26; O -2.01 3.04 -0.80; O -0.07 -3.74 0.18; Ge 0.17 -3.30 1.85; Ge 3.35 1.30 -1.44; Ge -0.70 -1.01 3.72; O 0.62 0.08 -3.91; Ge -2.56 -0.89 -2.91"}}}, "run_times": ["r²SCAN+rVV10 relaxation and vibrations of the free gas, in VASP (1 atoms): 45 s on 16 vCPUs (AMD EPYC).", "single points in r²SCAN+rVV10, then rev-vdW-DF2, then r²SCAN, then PBE0-D3(BJ), in VASP, 16 runs (1 to 109 atoms): 185 to 4,914 s each on 16 vCPUs (AMD EPYC, Intel Xeon).", "r²SCAN+rVV10 relaxation of the film alone, in VASP, 8 runs (108 atoms): 609 to 1,464 s each on 16 vCPUs (AMD EPYC, Intel Xeon).", "the search for sites and paths with the learned potential PET-MAD-S 1.6, 5 runs (109 atoms): 729 to 1,746 s each on 16 vCPUs (AMD EPYC, Intel Xeon).", "r²SCAN+rVV10 relaxation of the gas at a site, in VASP, 20 runs (109 atoms): 217 to 1,224 s each on 16 vCPUs (AMD EPYC, Intel Xeon).", "r²SCAN+rVV10 search for the saddle at a top, in VASP, 21 runs (109 atoms): 539 to 1,534 s each on 16 vCPUs (AMD EPYC, Intel Xeon).", "r²SCAN+rVV10 relaxations from both sides of the highest top, in VASP, 5 runs (109 atoms): 1,568 to 4,028 s each on 16 vCPUs (AMD EPYC, Intel Xeon).", "single points in r²SCAN+rVV10, in VASP, 10 runs (108 atoms): 496 to 833 s each on 16 vCPUs (AMD EPYC, Intel Xeon).", "r²SCAN+rVV10 vibrations of the gas in the held film, in VASP, 10 runs (109 atoms): 667 to 1,237 s each on 16 vCPUs (AMD EPYC, Intel Xeon)."]}